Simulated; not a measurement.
{"formula": "Ti2PtC", "space_group": "R-3m", "property": "optical response and colour of a metal", "method": {"name": "r²SCAN", "program": "dft", "known_error": "In our tests on 21 metals, its reflectance near 633 nm missed the measured one by 4 percentage points in the median, but by 19 to 28 in copper, TiN and AuAl₂, and in an earlier test by 38 in VN."}, "notes": ["The spectrum is that of independent particles, without local fields or spin–orbit coupling. The free electrons' damping isn't calculated, but taken as 0.1 eV. The transitions between bands are smeared by 0.1 eV, and their lifetimes, which would smooth peaks and dips, are left out.", "A reflectance is a flat surface's at normal incidence, and the colour is that of its mirror reflection in daylight. They and ε are means over polarisations. The film is free-standing and has that mean ε, and the sunlight is AM1.5G. The sphere is far smaller than the wavelength, and a value for a range is a mean over photon energy. The dip is the lowest clear local minimum from 390 to 750 nm, and its place is only rough.", "The lowest plasmon is taken as the first energy at which ε₁ rises through zero with an ε₂ under 2, or under 5 if that zero is sharp. The strongest peak of energy loss can lie far higher. Over 8 eV ε₁ often grazes zero, so the plasmon can be many eV wide, and another zero could have counted. Its energy hasn't been tested against measurement."], "values": {"unscreened_plasma_energy_of_free_electrons_eV": 4.18, "least_unscreened_plasma_energy_over_polarisations_eV": 2.2, "polarisation_of_plasmon_and_onset": "across c", "lowest_plasmon_eV": 10.91, "interband_onset_eV": null, "reflectance_percent": {"450 nm": 49, "550 nm": 45, "633 nm": 41, "650 nm": 42}, "permittivity_at_633_nm": {"ε1": 4.6, "ε2": 11}, "dip_in_reflectance": {"wavelength_nm": 620, "reflectance_percent": 40}, "interband_ε2": {"0.5 eV": 56, "0.75 eV": 50, "1 eV": 47, "1.25 eV": 26, "1.5 eV": 19, "2 eV": 11, "3 eV": 16, "5 eV": 13}, "colour_CIELAB": {"L*": 72, "a*": -2, "b*": -5, "C*": 5}, "sunlight_absorbed_by_an_opaque_piece_percent": 44, "daylight_through_a_10_nm_film_percent": 27, "width_of_hyperbolic_range_eV": 0.0, "absorption_of_a_small_sphere_in_water_um2_per_um3": {"400 to 700 nm": 12, "700 to 1350 nm": 6.2}, "mean_interband_ε2_from_800_to_2500_nm": 39}, "structure": {"cell": {"a": 2.994, "c": 20.214}, "sites": [["Ti", "6c", 0, 0, 0.2261], ["Pt", "3a", 0, 0, 0], ["C", "3b", 0, 0, 0.5]], "relaxed_in": "r²SCAN", "starting_structure": "a calculated one from the Alexandria database"}, "ground_state": {"method": "r²SCAN", "program": "dft", "energy_above_hull_meV_per_atom": 90, "magnetic_order": "none"}, "notes_on_the_results": {"notes": ["The free electrons' plasma energy is 4.18 eV (4.9 across c and 2.2 along c). The plasmon is given for light polarised across c, where the crystal conducts best. That polarisation's ε₁ first rises through zero at 1.79 eV, but with an ε₂ of 11 that is too damped to count as a plasmon. The lowest zero that is sharp, or has little loss, is the plasmon at 10.91 eV.", "Up to 8 eV, the mean ε₂ of the transitions between bands has local peaks of 56 at 0.6 eV and 18 at 2.3 eV. For light polarised across c, the ε₂ of the transitions between bands is already over 1 at 0.3 eV, the lowest energy that is looked at, so no onset is given. A clear window, in which it stays under 1 just above the plasmon, is looked for only where the plasmon lies under 5 eV.", "At 633 nm, by axis, ε is 7.4 + 11i across c and −1.1 + 11i along c. Depending on the polarisation, it reflects 38% across c and 46% along c, a contrast of 7 points by the unrounded values.", "Between 0.5 and 5 eV, a small sphere of it in water absorbs with its most prominent peak at 1.80 eV, where its cross-section for each volume is 14 μm² per μm³ and ε is 0.33 + 11i for the polarisation that absorbs most. By 5 eV that cross-section has risen further, to 40. The sphere's plasmon needs ε₁ near −3.5 and a small ε₂.", "From 3.43 eV to 5.14 eV, ε₁ is negative for one polarisation and positive for another, and that is the widest of several such stretches. But to count as hyperbolic it has to be larger in size than ε₂ in both, and no such range is 0.05 eV wide. Within that stretch it comes nearest at 3.80 eV, where ε is −4.0 + 14i across c and 6.0 + 14i along c."]}, "run_times": {"this_property": ["r²SCAN single point with independent-particle optics (4 atoms, 1,350 k-points, 57 bands, k·p interpolation between the k-points): 37 s on 4 vCPUs (AMD EPYC)."]}}